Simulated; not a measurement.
{"layers_of": "CHC", "formula": "C2H", "series": "Only the coverage changes.", "face": "W(110)", "about": "Part of a network of reactions for the thermal atomic layer deposition of W on itself. The slab was cut from the crystal at rev-vdW-DF2's lattice (a = 3.172 Å), and is 6.7 Å thick, with its lowest 50% of atoms held. In rev-vdW-DF2's tests of this slab with Cl, CO and an adatom, a finer k-mesh than the energies' moved an energy of adsorption by up to 0.04 eV (2.1%), a wider cell (where the site was the same) by 0.010 eV (0.5%), and more held layers by 0.02 eV (0.8%), where the percentages are of those energies' mean size.", "method": "Plane-wave PAW DFT in our DFT code. rev-vdW-DF2 made the structures and vibrations, from starts that learned potentials proposed, and r²SCAN+rVV10, optB88-vdW and RPBE are single points on those structures. optB88-vdW is close kin to rev-vdW-DF2, so their agreement shows little. RPBE has no dispersion, so it binds large fragments too weakly, to the slab and to each other. A star marks what is adsorbed. Energies are electronic, with no zero-point energy unless they say so. PET-MAD ran with D3 dispersion. The slab is W64, with its lowest 32 atoms held, in a cell of 1.14 nm² by 25 Å, with a dipole correction. Its k-mesh is 3×3 for structures and 3×3 for energies, which are extrapolated from a Gaussian smearing of 0.2 eV. Each energy had a search for lower electronic states. rev-vdW-DF2's also tested for a magnet, and the other methods have spin only where it found one. Each layer is the lowest that was found with every copy whole and touching the slab, and with no atom of the slab over about 1.8 Å from its site. It has to repeat with the cell, so an order that doesn't fit is missed. Copies may not come within bonding distance, of about 1.25 single bonds, except by metal, Si or B atoms, or as bare P. Nothing here tests a layer against breaking up, or against a compound of the film.", "known_errors": ["Against 9 binding energies of H, O and small molecules on Ru, Rh and Ir, derived from measurements, the mean absolute error was 0.33 eV (29% of the mean size) in rev-vdW-DF2, 0.49 (43%) in r²SCAN+rVV10, 0.33 (29%) in optB88-vdW and 0.29 (25%) in RPBE. In rev-vdW-DF2, all of them were too strong. RPBE's error is mostly that of NH₃ and two alkanes, which it binds too weakly or not at all. In rev-vdW-DF2, 7 differences between them of over 0.2 eV (0.61 on average) were 25% off, and 100% had the right sign. So rev-vdW-DF2 missed our pass mark (0.2 eV and 25%, with differences under 50% off and 85% right in sign). Trends between faces are barely tested. No measured case had a halogen, a precursor or a large ligand, or was on Mo or a compound.", "Against the 7 densest layers seen in vacuum on Ru and Rh, the mean absolute error was 0.10 of a layer (17% of the mean size) in rev-vdW-DF2, 0.14 (23%) in r²SCAN+rVV10, 0.10 (17%) in optB88-vdW and 0.08 (14%) in RPBE. Ours end where one more molecule binds by under 30 kT, partly at assumed temperatures, and Cl's and Br's were 56% and 31% too dense in rev-vdW-DF2, though slow sticking may limit the measured ones. Against 2 measured falls of binding with coverage on Ru, the mean absolute error was 0.18 eV (41% of the mean size) in rev-vdW-DF2, 0.15 (34%) in r²SCAN+rVV10, 0.18 (40%) in optB88-vdW and 0.07 (16%) in RPBE. So rev-vdW-DF2 met our pass mark (20% in the layers, and 0.2 eV and 50% in the falls). No measured case was of a large ligand, or on Mo or a compound.", "For 42 random fragments and faces, a search twice as long from another seed differed by 0.010 eV a copy on average over 216 counts (4% of their mean change with coverage), and 0.24 at worst, where no atom of the slab had moved by over 0.8 Å. Where one had, it was 0.037 eV a copy on average over 69 counts (11% of their mean change with coverage), and 0.23 at worst.", "In 54 random cases with no spin in the narrower cells, VASP's r²SCAN+rVV10 gave the changes in a copy's mean energy with coverage within 0.011 eV of this program's on average (2.4% of their mean size), and 0.05 eV at worst."], "search": "At each count the learned potential PET-MAD began 48 to 96 relaxations, of ordered and random arrangements and of changes to the lowest. Another learned potential also ranked the lowest, with short anneals. DFT relaxed up to 4 of each count, and a lower one may exist.", "reaction": "2 CH4(g) → CHC* + 3.5 H2(g)", "how_to_read": "A further copy's energy is the mean for those added since the row before. Structures have z from the clean slab's highest atom. Distances between copies leave out H. Only the last listed copy vibrates, with everything else still, and it needn't be a typical one.", "clean_face_in_rev-vdW-DF2": {"sides_Å": [[10.99, 0.0], [-3.66, 10.36]], "repeats_of_its_smallest_cell": 16, "work_function_eV": 5.02, "highest_atoms_Å": "W 0.00 0.00 -2.17; W -0.92 2.59 -2.17; W -1.83 5.18 -2.17; W -2.75 7.77 -2.17; W 2.75 0.00 -2.17; W 1.83 2.59 -2.17; W 0.92 5.18 -2.17; W 0.00 7.77 -2.17; W 5.49 0.00 -2.17; W 4.58 2.59 -2.17; W 3.66 5.18 -2.17; W 2.75 7.77 -2.17; W 8.24 0.00 -2.17; W 7.32 2.59 -2.17; W 6.41 5.18 -2.17; W 5.49 7.77 -2.17; W 0.92 1.30 0.00; W 0.00 3.88 0.00; W -0.92 6.47 0.00; W -1.83 9.06 0.00; W 3.66 1.30 0.00; W 2.75 3.88 0.00; W 1.83 6.47 0.00; W 0.92 9.06 0.00; W 6.41 1.29 0.00; W 5.49 3.89 0.00; W 4.58 6.47 0.00; W 3.66 9.06 0.00; W 9.16 1.29 0.00; W 8.24 3.88 0.00; W 7.32 6.47 0.00; W 6.41 9.06 0.00"}, "layers": [{"copies": 1, "per_nm²": 0.9, "each_further_copy_eV": {"rev-vdW-DF2": 0.7, "r²SCAN+rVV10": 0.68, "optB88-vdW": 0.81, "RPBE": 1.34, "range": "0.66 eV, 75% of their mean size (0.13 eV without RPBE)", "signs": "agree"}, "in_rev-vdW-DF2": {"copies_by_their_bonds": {"C to 3 W (×2)": 1}, "bonds_to_the_slab_Å": {"C–W": "2.01 to 2.31"}, "mean_bader_charge_e": -1.44, "work_function_eV": 4.9, "largest_move_of_a_slab_atom_Å": 0.12, "the_last_copy's_wavenumbers_cm-1": "338 372 456 471 534 765 966 1219 2948", "structure_Å": "C 0.33 5.60 1.32; C 1.47 4.79 1.55; H 1.81 4.55 2.56"}}, {"copies": 2, "per_nm²": 1.8, "each_further_copy_eV": {"rev-vdW-DF2": 0.65, "r²SCAN+rVV10": 0.67, "optB88-vdW": 0.76, "RPBE": 1.32, "range": "0.67 eV, 79% of their mean size (0.11 eV without RPBE)", "signs": "agree"}, "mean_of_all_copies_eV": {"rev-vdW-DF2": 0.67, "r²SCAN+rVV10": 0.67, "optB88-vdW": 0.79, "RPBE": 1.33}, "in_rev-vdW-DF2": {"copies_by_their_bonds": {"C to 3 W (×2)": 2}, "bonds_to_the_slab_Å": {"C–W": "2.02 to 2.32"}, "to_the_nearest_other_copy_Å": "4.40", "mean_bader_charge_e": -1.45, "work_function_eV": 4.78, "largest_move_of_a_slab_atom_Å": 0.1, "the_last_copy's_wavenumbers_cm-1": "340 370 463 479 536 770 973 1208 2949", "structure_Å": "C 2.16 8.19 1.32; C 3.30 7.39 1.57; H 3.63 7.16 2.59; C 8.83 7.35 1.32; C 7.69 8.15 1.56; H 7.35 8.38 2.59"}}, {"copies": 3, "per_nm²": 2.6, "each_further_copy_eV": {"rev-vdW-DF2": 0.6, "r²SCAN+rVV10": 0.62, "optB88-vdW": 0.69, "RPBE": 1.27, "range": "0.67 eV, 84% of their mean size (0.09 eV without RPBE)", "signs": "agree"}, "mean_of_all_copies_eV": {"rev-vdW-DF2": 0.65, "r²SCAN+rVV10": 0.66, "optB88-vdW": 0.75, "RPBE": 1.31}, "in_rev-vdW-DF2": {"copies_by_their_bonds": {"C to 3 W (×2)": 3}, "bonds_to_the_slab_Å": {"C–W": "2.02 to 2.33"}, "to_the_nearest_other_copy_Å": "4.41", "mean_bader_charge_e": -1.45, "work_function_eV": 4.64, "largest_move_of_a_slab_atom_Å": 0.1, "the_last_copy's_wavenumbers_cm-1": "340 368 473 479 540 772 979 1201 2947", "structure_Å": "C 7.91 2.18 1.31; C 6.78 2.99 1.56; H 6.45 3.23 2.59; C 0.58 7.35 1.31; C -0.56 8.15 1.56; H -0.89 8.38 2.59; C 4.91 8.18 1.32; C 6.04 7.38 1.58; H 6.36 7.16 2.61"}}, {"copies": 4, "per_nm²": 3.5, "each_further_copy_eV": {"rev-vdW-DF2": 0.65, "r²SCAN+rVV10": 0.69, "optB88-vdW": 0.74, "RPBE": 1.34, "range": "0.69 eV, 81% of their mean size (0.09 eV without RPBE)", "signs": "agree"}, "mean_of_all_copies_eV": {"rev-vdW-DF2": 0.65, "r²SCAN+rVV10": 0.67, "optB88-vdW": 0.75, "RPBE": 1.32}, "in_rev-vdW-DF2": {"copies_by_their_bonds": {"C to 3 W (×2)": 4}, "bonds_to_the_slab_Å": {"C–W": "2.02 to 2.33"}, "to_the_nearest_other_copy_Å": "4.41", "mean_bader_charge_e": -1.45, "work_function_eV": 4.5, "largest_move_of_a_slab_atom_Å": 0.06, "the_last_copy's_wavenumbers_cm-1": "337 372 475 477 541 775 983 1210 2948", "structure_Å": "C 9.74 4.77 1.31; C 8.60 5.57 1.58; H 8.29 5.80 2.61; C 6.08 -0.41 1.31; C 4.94 0.39 1.58; H 4.62 0.62 2.61; C -4.25 10.77 1.31; C -3.11 9.97 1.58; H -2.79 9.74 2.61; C 3.08 5.59 1.31; C 4.21 4.79 1.58; H 4.53 4.56 2.61"}}, {"copies": 5, "per_nm²": 4.4, "each_further_copy_eV": {"rev-vdW-DF2": 1.43, "r²SCAN+rVV10": 1.56, "optB88-vdW": 1.55, "RPBE": 2.21, "range": "0.78 eV, 46% of their mean size (0.13 eV without RPBE)", "signs": "agree"}, "mean_of_all_copies_eV": {"rev-vdW-DF2": 0.81, "r²SCAN+rVV10": 0.84, "optB88-vdW": 0.91, "RPBE": 1.5}, "in_rev-vdW-DF2": {"copies_by_their_bonds": {"C to 3 W (×2)": 5}, "bonds_to_the_slab_Å": {"C–W": "2.00 to 2.35"}, "to_the_nearest_other_copy_Å": "3.15 to 3.22", "mean_bader_charge_e": -1.41, "work_function_eV": 4.49, "largest_move_of_a_slab_atom_Å": 0.18, "the_last_copy's_wavenumbers_cm-1": "316 369 475 482 572 787 1032 1217 2957", "structure_Å": "C 6.09 -0.42 1.39; C 4.95 0.38 1.61; H 4.63 0.61 2.65; C -0.63 8.16 1.34; C 0.51 7.36 1.55; H 0.89 7.13 2.56; C 6.12 7.33 1.33; C 5.00 8.12 1.66; H 4.74 8.31 2.71; C 6.75 3.06 1.34; C 7.88 2.25 1.55; H 8.22 1.97 2.56; C 1.24 3.01 1.35; C 2.38 2.21 1.63; H 2.67 2.00 2.67"}}, {"copies": 6, "per_nm²": 5.3, "each_further_copy_eV": {"rev-vdW-DF2": 1.5, "r²SCAN+rVV10": 1.62, "optB88-vdW": 1.61, "RPBE": 2.29, "range": "0.79 eV, 45% of their mean size (0.12 eV without RPBE)", "signs": "agree"}, "mean_of_all_copies_eV": {"rev-vdW-DF2": 0.92, "r²SCAN+rVV10": 0.97, "optB88-vdW": 1.03, "RPBE": 1.63}, "in_rev-vdW-DF2": {"copies_by_their_bonds": {"C to 3 W (×2)": 6}, "bonds_to_the_slab_Å": {"C–W": "1.99 to 2.35"}, "to_the_nearest_other_copy_Å": "3.16 to 3.20", "mean_bader_charge_e": -1.38, "work_function_eV": 4.39, "largest_move_of_a_slab_atom_Å": 0.16, "the_last_copy's_wavenumbers_cm-1": "339 360 475 492 561 768 991 1226 2963", "structure_Å": "C 6.09 -0.41 1.39; C 4.95 0.39 1.62; H 4.64 0.62 2.65; C -0.69 8.20 1.35; C 0.43 7.41 1.63; H 0.76 7.21 2.66; C 6.18 7.36 1.34; C 5.06 8.15 1.64; H 4.75 8.34 2.67; C 3.04 5.63 1.40; C 4.16 4.83 1.64; H 4.48 4.57 2.66; C 6.80 3.03 1.36; C 7.93 2.22 1.56; H 8.28 1.93 2.56; C 1.16 2.97 1.36; C 2.30 2.18 1.60; H 2.64 1.98 2.63"}}, {"copies": 7, "per_nm²": 6.1, "each_further_copy_eV": {"rev-vdW-DF2": 1.65, "r²SCAN+rVV10": 1.82, "optB88-vdW": 1.76, "RPBE": 2.49, "range": "0.84 eV, 44% of their mean size (0.17 eV without RPBE)", "signs": "agree"}, "mean_of_all_copies_eV": {"rev-vdW-DF2": 1.03, "r²SCAN+rVV10": 1.09, "optB88-vdW": 1.13, "RPBE": 1.75}, "in_rev-vdW-DF2": {"copies_by_their_bonds": {"C to 3 W (×2)": 7}, "bonds_to_the_slab_Å": {"C–W": "1.99 to 2.36"}, "to_the_nearest_other_copy_Å": "3.11 to 3.18", "mean_bader_charge_e": -1.36, "work_function_eV": 4.26, "largest_move_of_a_slab_atom_Å": 0.14, "the_last_copy's_wavenumbers_cm-1": "363 388 491 502 516 741 930 1240 2918", "structure_Å": "C 2.48 2.20 1.36; C 1.36 3.00 1.64; H 1.03 3.19 2.68; C 6.65 3.07 1.35; C 7.78 2.27 1.62; H 8.09 2.05 2.65; C 6.12 -0.45 1.37; C 4.99 0.35 1.61; H 4.65 0.58 2.63; C 9.79 4.74 1.37; C 8.66 5.53 1.61; H 8.33 5.78 2.63; C -4.28 10.80 1.39; C -3.15 10.00 1.66; H -2.84 9.78 2.69; C 6.07 7.29 1.36; C 4.95 8.08 1.64; H 4.66 8.32 2.68; C -0.57 8.17 1.37; C 0.56 7.37 1.55; H 0.95 7.10 2.55"}}, {"copies": 8, "per_nm²": 7.0, "each_further_copy_eV": {"rev-vdW-DF2": 1.75, "r²SCAN+rVV10": 1.92, "optB88-vdW": 1.86, "RPBE": 2.6, "range": "0.85 eV, 42% of their mean size (0.17 eV without RPBE)", "signs": "agree"}, "mean_of_all_copies_eV": {"rev-vdW-DF2": 1.12, "r²SCAN+rVV10": 1.2, "optB88-vdW": 1.22, "RPBE": 1.86}, "in_rev-vdW-DF2": {"copies_by_their_bonds": {"C to 3 W (×2)": 8}, "bonds_to_the_slab_Å": {"C–W": "1.99 to 2.31"}, "to_the_nearest_other_copy_Å": "3.12", "mean_bader_charge_e": -1.34, "work_function_eV": 4.15, "largest_move_of_a_slab_atom_Å": 0.12, "the_last_copy's_wavenumbers_cm-1": "334 406 489 497 554 754 971 1274 2977", "structure_Å": "C 2.46 2.15 1.37; C 1.34 2.94 1.62; H 1.00 3.18 2.64; C 6.70 3.03 1.37; C 7.82 2.24 1.62; H 8.15 2.00 2.64; C 6.12 -0.44 1.37; C 5.00 0.35 1.62; H 4.67 0.58 2.64; C 9.78 4.74 1.37; C 8.66 5.53 1.62; H 8.33 5.77 2.64; C -4.29 10.80 1.37; C -3.17 10.01 1.62; H -2.84 9.77 2.64; C 6.12 7.33 1.37; C 5.00 8.12 1.62; H 4.67 8.36 2.64; C -0.63 8.21 1.37; C 0.50 7.42 1.62; H 0.83 7.18 2.64; C 3.04 5.62 1.37; C 4.16 4.83 1.62; H 4.49 4.59 2.64"}}, {"copies": 9, "per_nm²": 7.9, "each_further_copy_eV": {"rev-vdW-DF2": 6.62, "r²SCAN+rVV10": 7.2, "optB88-vdW": 6.45, "RPBE": 7.27, "range": "0.82 eV, 12% of their mean size (0.75 eV without RPBE)", "signs": "agree"}, "mean_of_all_copies_eV": {"rev-vdW-DF2": 1.73, "r²SCAN+rVV10": 1.86, "optB88-vdW": 1.8, "RPBE": 2.46}, "in_rev-vdW-DF2": {"copies_by_their_bonds": {"C to 3 W (×2)": 6, "C to 2 W; C to 3 W": 2, "C to 1 W": 1}, "bonds_to_the_slab_Å": {"C–W": "1.96 to 2.37"}, "to_the_nearest_other_copy_Å": "2.62 to 2.96", "mean_bader_charge_e": -1.14, "work_function_eV": 4.06, "largest_move_of_a_slab_atom_Å": 0.2, "the_last_copy_is_bonded": "C to 1 W", "the_last_copy's_wavenumbers_cm-1": "80 123 298 304 380 562 587 1920 3350", "structure_Å": "C 8.86 -0.46 1.37; C 7.75 0.35 1.60; H 7.43 0.63 2.61; C 8.83 7.33 1.39; C 7.73 8.14 1.61; H 7.35 8.41 2.60; C 5.23 2.25 1.34; C 4.09 3.02 1.58; H 3.78 3.29 2.60; C -0.77 9.90 1.50; C 0.38 10.35 1.95; H 0.89 10.61 2.88; C 2.22 8.18 1.36; C 3.35 7.38 1.59; H 3.66 7.13 2.62; C -1.32 2.59 1.47; C -1.40 3.82 1.94; H -1.27 4.39 2.86; C 0.46 5.59 1.35; C 1.57 4.78 1.59; H 1.91 4.57 2.61; C 6.97 4.79 1.37; C 5.85 5.60 1.58; H 5.49 5.84 2.60; C 1.03 1.43 2.23; C 1.10 1.51 3.46; H 1.14 1.56 4.53"}}], "denser_layers": "The search stopped once further copies bound over 3.5 eV more weakly than a lone one on PET-MAD. Beyond 8 in the cell further copies bind over 3.5 eV more weakly than a lone one in rev-vdW-DF2, so those rows are forced packings. A real layer may saturate well before that.", "whether_the_methods_agree_on_further_copies": {"margin_eV": 0.05, "on_each_member's_sign": {"agree": 9, "disagree": 0}, "on_each_pair's_order": {"agree": 31, "disagree": 0, "too_close_to_tell": 5}}, "run_times": ["a search for a fragment's layers with the learned potential PET-MAD (91 atoms): 907 s on 16 vCPUs (AMD EPYC).", "anneals by molecular dynamics, and relaxations with a learned potential, and not DFT, 9 runs (67 to 91 atoms): 76 to 158 s each on one shared H100.", "relaxations with a learned potential, and not DFT, 9 runs (67 to 91 atoms): 1 to 2 s each on one shared H100.", "rev-vdW-DF2 relaxation of a slab in our DFT code, 35 runs (64 to 91 atoms): 58 to 618 s each on 16 vCPUs (AMD EPYC, Intel Xeon).", "rev-vdW-DF2 single point on a slab in our DFT code, with a search for lower electronic states, 11 runs (64 to 91 atoms): 122 to 758 s each on 16 vCPUs (AMD EPYC, Intel Xeon).", "r²SCAN+rVV10 single point on a slab in our DFT code, with a search for lower electronic states, 10 runs (64 to 91 atoms): 148 to 383 s each on 16 vCPUs (AMD EPYC, Intel Xeon).", "optB88-vdW single point on a slab in our DFT code, with a search for lower electronic states, 10 runs (64 to 91 atoms): 45 to 260 s each on 16 vCPUs (AMD EPYC, Intel Xeon).", "RPBE single point on a slab in our DFT code, with a search for lower electronic states, 10 runs (64 to 91 atoms): 29 to 137 s each on 16 vCPUs (AMD EPYC, Intel Xeon).", "rev-vdW-DF2 force constants of an adsorbate by finite differences in our DFT code, 9 runs (67 to 91 atoms): 417 to 1,049 s each on 16 vCPUs (AMD EPYC, Intel Xeon)."]}